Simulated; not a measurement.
{"formula": "Rb2ScInBr6", "space_group": "R-3", "property": "effective masses", "method": {"name": "r²SCAN+rVV10 without spin–orbit coupling or phonons, as the bare bands' conductivity masses, averaged over each edge's carriers at 300 K", "program": "The DFT code and BoltzTraP2 26.3.1", "known_error": "In our tests against HSE06 with spin–orbit coupling, r²SCAN's mean masses were 8% off for the electrons of 12 semiconductors and 13% off for the holes of nine, which were mostly too light."}, "notes": ["A carrier's mass is the harmonic mean over directions.", "The distance to the next band is the least at one k-point, among the states within 0.1 eV of the edge.", "Spin–orbit coupling on its heavy atoms can change the masses markedly.", "Coordinates of k are in the reciprocal axes of the conventional cell.", "The remaining notes are on the crystal's structure and ground state.", "The gap of a halide in r²SCAN+rVV10 is typically 25 to 35% too narrow, by our tests."], "structure": {"cell": {"a": 8.236, "c": 17.968}, "sites": [["Rb", "6c", 0, 0, 0.2485], ["Sc", "3a", 0, 0, 0], ["In", "3b", 0, 0, 0.5], ["Br", "18f", 0.0449, 0.4363, 0.7508]], "relaxed_in": "r²SCAN+rVV10", "starting_structure": "a calculated one from the Alexandria database"}, "values": {"electron_mass_mₑ": 2.0, "electron_masses_by_direction_mₑ": {"in the ab plane": 1.7, "along c": 2.7}, "electron_density_of_states_mass_mₑ": 3.2, "effective_density_of_conduction_states_at_300_K_per_cm3": 1.4e+20, "conduction_bottom_at": "zone-boundary point k = (0, 0, 1.5)", "distance_to_the_next_conduction_band_eV": 0.09, "hole_mass_mₑ": 1.1, "hole_masses_by_direction_mₑ": {"in the ab plane": 1.1, "along c": 1.2}, "hole_density_of_states_mass_mₑ": 2.3, "effective_density_of_valence_states_at_300_K_per_cm3": 8.8e+19, "valence_top_at": "zone-boundary point k = (0.5, 0, 0.5)", "distance_to_the_next_valence_band_eV": 1.31}, "ground_state": {"method": "r²SCAN+rVV10", "program": "dft", "energy_above_hull_meV_per_atom": 36, "magnetic_order": "none"}, "run_times": {"this_property": ["r²SCAN+rVV10 single point with band energies (10 atoms, 3×3×3 k-mesh, bands at 30 k-points): 15 s on 4 vCPUs (Intel Xeon).", "r²SCAN+rVV10 single point with band energies, 4 runs (10 atoms, 3×3×3 k-mesh): from 6 s (bands at 216 k-points) to 26 s (bands at 320 k-points) on 16 vCPUs, summing to 68 s.", "BoltzTraP2, band interpolation and Boltzmann transport (10 atoms, 4 bands, 486 irreducible k-points): 5 s on 4 vCPUs (Intel Xeon).", "Together these used 19 vCPU-minutes."]}}